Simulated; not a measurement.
{"what": "Modifying a surface, as before an etch: added I, on bare VN(100)", "coverage": "8 I atoms in the cell, which is 11.9 per nm², or 1 for each (1×1) cell of the unreconstructed face", "series": "The coverage changes, through 1, 2, 4, 6 and 8 in the cell.", "method": "Plane-wave PAW DFT in our DFT code, with a smooth cutoff centred on 570 eV, a shifted 4×4 mesh, a dipole correction, and Gaussian smearing of 0.2 eV, extrapolated to zero. Slabs and gases were relaxed in r²SCAN+rVV10. RPBE and rev-vdW-DF2 are single points on the r²SCAN+rVV10 structures and lattice, and of those only rev-vdW-DF2 has dispersion. The cell keeps the untreated lattice, so a modified layer can be strained. Energies have no zero-point, thermal or spin–orbit terms, and none is a barrier. Each slab's energy had a search for lower electronic states, spin-polarised ones included. Each gas is the lowest of a few shapes, in each functional's own lowest spin, which needn't be the measured ground state.", "starting_surface": "V₃₂N₃₂, over 67.0 Å². The slab was cut from the bulk crystal, with 4 atomic layers. The lowest 2 are held at the bulk's places.", "search": "Basin hopping with short anneals, on the learned potentials PET-MAD-XS and PET-MAD-S (1.6), which have no spin, tried 9,601 structures, with the added atoms on the surface, in its bonds and beneath it. From the lowest, 200 more were tried on another learned potential. The lowest structures on like materials and with other added elements were also tried here, first on a learned potential. The surface's own atoms could move, but none was added or lost. A structure didn't count if a molecule had come off, if two like added atoms had bonded, if one lay among the held atoms, or if it stood over 6 Å above the starting top. DFT calculated 20 of them and relaxed 3, with PET-MAD-S choosing the optimiser's steps. The lowest in this cell needn't be the real surface's form, nor one that it can reach.", "known_errors": "This surface's values haven't been checked against measurements. On elemental metals, r²SCAN+rVV10 overbound 14 measured adatoms by a mean 12% of their bonds (0.41 eV), and RPBE erred by 5%. Against nine measured enthalpies of reactions among main-group gases, the bare electronic energies were off by a mean 2% (0.16 eV) in r²SCAN+rVV10, 8% in RPBE, 5% in rev-vdW-DF2 and 2% in HSE06. Against four of tungsten's fluorides, which also lack spin–orbit coupling, r²SCAN+rVV10 overbound by a mean 7% (0.9 eV). Removal energies haven't been checked against measurements, and aren't etch rates. They can jump by several eV between coverages, with how well the hole heals. Of about 1,600 whose remaining atoms another calculation also reached, a fifth were over 10% lower with the rest in its lowest known form. RPBE's removal energies can be far below the others'. In one test each on Si, TiN and HfO₂, relaxing the slabs in RPBE at its own volume raised them by 1, 5 and 19% (up to 0.65 eV), which closed under a fifth of that difference. A second search, twice as hard and from another seed, ended over 0.05 eV a cell above or below the first in 3 of 78 plain overlayers, and in 33 of 76 rebuilt layers. Those 33 differed by a median 3% of the mean reaction energy (0.04 eV), and four by over 10%. On the same structures and one k-point, VASP differed from our DFT code by a mean 0.7% in both 173 reaction energies (0.01 eV) and 100 removal energies (0.03 eV). Lower structures can still have been missed. A rebuilt layer's shift of levels depends on the structure that its search ended in, which all the methods share. In 76 such layers a second search moved it by a mean 22% (0.24 eV) in r²SCAN+rVV10, and by up to 2 eV, with a change of sign. It moved 78 plain overlayers' shifts by a mean 4%, and seven of those by 0.05 to 0.5 eV. ", "doubts": ["Some of these results are doubtful; see the notes after them."], "lowest_structure_in_r²SCAN+rVV10": "Back bonds broken in the cell: 10. Added atoms that lie beneath a neighbour: 4. Atoms other than H, N, O, S and halogens that lie over 1.2 Å from the starting places that they best match: 2 V (up to 5.3 Å; 2 lifted by over 1.5 Å, and at most 4.5).", "reaction_energies_eV (negative is downhill)": [{"reaction": "1/2 I₂(g) → I(surface)", "mean_from_the_starting_surface": {"r²SCAN+rVV10": -0.73, "RPBE": -0.19, "rev-vdW-DF2": -0.47}, "methods_on_its_sign": "they agree", "mean_from_6_to_8_in_the_cell": {"r²SCAN+rVV10": 0.3, "RPBE": -0.31, "rev-vdW-DF2": 0.39}}, {"reaction": "I(g) → I(surface)", "mean_from_the_starting_surface": {"r²SCAN+rVV10": -1.78, "RPBE": -1.18, "rev-vdW-DF2": -1.58}, "methods_on_its_sign": "they agree"}, {"reaction": "HI(g) → I(surface) + 1/2 H₂(g)", "mean_from_the_starting_surface": {"r²SCAN+rVV10": -0.68, "RPBE": -0.15, "rev-vdW-DF2": -0.46}, "methods_on_its_sign": "they agree"}], "taking_off_an_atom": {"about": "The energy to take one atom of the surface into the gas, alone or with ligands from within 5 Å. PET-MAD-S ranked up to 12 unlike atoms that have enough within that reach, mostly with only their own and the nearest others, and DFT relaxed what the easiest of those left behind. That had no further search, so each value is an upper bound on its reaction's energy in this cell. A lone atom was taken from a modified site. Bonds and moves are net changes, since a like atom can drop into the hole. Only these products were tried.", "from_this_surface": [{"leaves_as": "VI(g)", "its_unpaired_electrons_in_r²SCAN+rVV10": 4, "energy_eV": {"r²SCAN+rVV10": 5.27, "RPBE": 3.94, "rev-vdW-DF2": 4.99}, "methods_on_the_sign": "they agree", "bonds_cut": {"V–I": 4}, "its_ligands": "It had 1 of its 1 ligand already.", "atoms_tried": 2, "largest_move_of_the_rest_Å": 1.01, "doubts": ["Some of these results are doubtful; see the notes after them."], "notes_on_the_results": {"doubts": ["It's magnetic in r²SCAN+rVV10 (32.3 μB over all atoms) but hardly or not at all in rev-vdW-DF2, so that may be r²SCAN's known excess of magnetism.", "In r²SCAN+rVV10 the program warned of: unconfirmed state.", "In RPBE the program warned of: unconfirmed state."]}}, {"leaves_as": "VI₄(g)", "its_unpaired_electrons_in_r²SCAN+rVV10": 1, "energy_eV": {"r²SCAN+rVV10": 1.71, "RPBE": -0.67, "rev-vdW-DF2": 1.25}, "methods_on_the_sign": "they disagree, though the two with dispersion agree", "bonds_cut": {"V–I": 5}, "net_bonds_gained_by_the_rest": {"V–I": 1}, "its_ligands": "It had 4 of its 4 ligands, but by the net change it left 1 of those behind, and took 1 from other atoms.", "atoms_tried": 2, "largest_move_of_the_rest_Å": 1.93, "doubts": ["Some of these results are doubtful; see the notes after them."], "with_the_rest_in_its_lowest_known_form": {"about": "Another calculation reached a lower structure of the remaining atoms, by taking V off the surface with added I (4 in the cell). Getting there from this one may take several hops, which weren't calculated, or only another order of the spins.", "energy_eV": {"r²SCAN+rVV10": 0.33, "RPBE": -1.37, "rev-vdW-DF2": -0.71}, "doubts": ["Some of these results are doubtful; see the notes after them."], "notes_on_the_results": {"doubts": ["It's magnetic in r²SCAN+rVV10 (34.0 μB over all atoms) but hardly or not at all in rev-vdW-DF2, so that may be r²SCAN's known excess of magnetism.", "In r²SCAN+rVV10 the program warned of: unconfirmed state.", "In RPBE the program warned of: unconfirmed state.", "In rev-vdW-DF2 the program warned of: unconfirmed state."]}}, "notes_on_the_results": {"doubts": ["It's magnetic in r²SCAN+rVV10 (32.9 μB over all atoms) but hardly or not at all in rev-vdW-DF2, so that may be r²SCAN's known excess of magnetism.", "In r²SCAN+rVV10 the program warned of: unconfirmed state.", "In RPBE the program warned of: unconfirmed state.", "In rev-vdW-DF2 the program warned of: unconfirmed state."]}}], "from_the_starting_surface": [{"leaves_as": "V(g)", "its_unpaired_electrons_in_r²SCAN+rVV10": 5, "energy_eV": {"r²SCAN+rVV10": 7.63, "RPBE": 6.79, "rev-vdW-DF2": 8.02}, "methods_on_the_sign": "they agree", "bonds_cut": {"V–N": 5}, "atoms_tried": 1, "largest_move_of_the_rest_Å": 0.19, "doubts": ["Some of these results are doubtful; see the notes after them."], "with_the_rest_in_its_lowest_known_form": {"about": "Another calculation reached a lower structure of the remaining atoms, by taking VBr₄ off the surface with added Br (4 in the cell). Getting there from this one may take several hops, which weren't calculated, or only another order of the spins.", "energy_eV": {"r²SCAN+rVV10": 7.47, "RPBE": 6.84, "rev-vdW-DF2": 8.05}, "doubts": ["Some of these results are doubtful; see the notes after them."], "notes_on_the_results": {"doubts": ["It's magnetic in r²SCAN+rVV10 (34.9 μB over all atoms) but hardly or not at all in rev-vdW-DF2, so that may be r²SCAN's known excess of magnetism.", "In r²SCAN+rVV10 the program warned of: unconfirmed state.", "In RPBE the program warned of: unconfirmed state.", "In rev-vdW-DF2 the program warned of: unconfirmed state."]}}, "notes_on_the_results": {"doubts": ["It's magnetic in r²SCAN+rVV10 (34.2 μB over all atoms) but hardly or not at all in rev-vdW-DF2, so that may be r²SCAN's known excess of magnetism.", "In r²SCAN+rVV10 the program warned of: unconfirmed state.", "In RPBE the program warned of: unconfirmed state.", "In rev-vdW-DF2 the program warned of: unconfirmed state."]}}]}, "the_modified_layer": {"about": "All in r²SCAN+rVV10, as means over each group. For the surface's own atoms, two numbers are the values before and after the modification. Bonds are judged by distance. A back bond joins two of the starting surface's atoms, other than H and terminal groups, and counts as broken once it's 25% longer or another atom has gone into it. ICOHP (more negative for a stronger covalent bond, and not a bond energy) and the bond order ICOBI come from our DFT code's own, still provisional projection, and compare only between bonds of the same elements. Bader's charges are left out where their basins are in doubt. Löwdin's depend on the projection, and show only trends.", "added_atoms": [{"atoms": "4 I, bonded to 2 V, with at least one of those over 0.6 Å above it", "height_over_those_Å": 0.54, "Bader_charge_e": -0.45, "Löwdin_charge_e": -0.19, "I–V": {"length_Å": 2.777, "range_Å": [2.71, 2.84], "ICOHP_eV": -2.2, "ICOBI": 0.49}}, {"atoms": "2 I, bonded to 1 V", "height_over_those_Å": 1.38, "Bader_charge_e": -0.36, "Löwdin_charge_e": -0.18, "I–V": {"length_Å": 2.556, "ICOHP_eV": -3.42, "ICOBI": 1.09}}, {"atoms": "2 I, bonded to 2 V", "height_over_those_Å": 1.4, "Bader_charge_e": -0.49, "Löwdin_charge_e": -0.25, "I–V": {"length_Å": 2.847, "range_Å": [2.72, 2.98], "ICOHP_eV": -1.99, "ICOBI": 0.5}}], "lowest_and_highest_added_atom_over_the_starting_top_Å": [2.58, 5.72], "mean_distance_to_the_nearest_like_added_atom_Å": {"I": 3.77}, "the_surface's_atoms": [{"atoms": "4 V, bonded to 1 I of the added atoms", "rise_Å": 0.1, "Bader_charge_e": [1.71, 1.76], "change_of_Löwdin_charge_e": -0.03, "size_of_the_Hirshfeld_moment_μB": [0.84, 0.6], "back_bonds_an_atom": {"before": 5.0, "kept": 5.0}, "kept_back_bonds": {"to": "N", "length_Å": [2.034, 2.057], "ICOHP_eV": [-3.53, -3.59], "ICOBI": [0.572, 0.591]}}, {"atoms": "2 lifted V, bonded to 5 I of the added atoms", "rise_Å": 4.48, "Bader_charge_e": [1.68, 1.37], "change_of_Löwdin_charge_e": -0.17, "size_of_the_Hirshfeld_moment_μB": [1.23, 2.15], "back_bonds_an_atom": {"before": 5.0, "kept": 0.0, "broken": 5.0}}], "broken_back_bonds_in_the_cell": 10, "the_cell's_net_and_summed_absolute_moments_μB": {"before": [5.45, 36.8], "after": [0.26, 35.5], "note": "19.1 of that last sum lies on the held atoms at the slab's back, and not in the modified layer."}}, "levels_eV": {"work_function_before_and_after": {"r²SCAN+rVV10": [3.64, 5.87], "RPBE": [3.5, 5.41], "rev-vdW-DF2": [4.04, 5.62]}, "its_change": {"r²SCAN+rVV10": 2.22, "RPBE": 1.91, "rev-vdW-DF2": 1.58}}, "other_structures": {"others_that_r²SCAN+rVV10_relaxed_to_within_0.01_to_0.2_eV_a_cell": 0, "some_with_other_sites_or_bonds (which needn't be the next lowest)": [{"r²SCAN+rVV10_energy_above_this_one_eV_a_cell": 1.23, "added_atoms": "4 I bonded to 1 V; 4 I bonded to 2 V. Broken bonds of the surface's own: 12."}]}, "structure": {"about": "Relaxed in r²SCAN+rVV10, in Cartesian Å, and without its 32 deepest atoms.", "cell": [[8.183, 0.0, 0.0], [0.0, 8.183, 0.0], [0.0, 0.0, 26.0]], "added": ["I 5.66 4.77 14.07", "I 6.58 0.69 14.04", "I 1.30 6.15 14.04", "I 2.70 2.04 14.03", "I 8.02 4.09 11.07", "I 4.33 0.02 11.06", "I 3.95 4.14 10.92", "I 0.28 0.02 10.92"], "others": ["V 4.85 2.29 12.68", "V 7.36 6.37 12.63", "N 4.16 2.03 8.31", "N 6.15 0.07 8.30", "N 8.11 2.06 8.30", "N 6.11 4.02 8.28", "V 4.29 0.18 8.25", "V 8.00 3.96 8.25", "V 8.00 0.14 8.23", "V 4.22 3.87 8.23", "N 2.06 4.19 8.21", "N 0.08 6.16 8.21", "N 4.01 6.15 8.16", "N 2.07 8.11 8.14", "V 1.87 5.97 8.09", "V 6.15 2.05 8.02", "V 4.19 6.14 6.47", "V 2.05 0.10 6.45", "V 8.15 6.15 6.25", "V 2.06 4.06 6.25", "V 0.11 2.04 6.24", "V 6.13 4.20 6.23", "V 4.00 2.03 6.22", "V 6.13 8.09 6.21", "N 4.07 8.16 6.20", "N 0.02 0.01 6.19", "N 2.06 6.15 6.19", "N 4.10 4.11 6.19", "N 8.18 4.09 6.19", "N 6.14 2.05 6.18", "N 6.16 6.14 6.12", "N 2.05 2.07 6.12"]}, "notes_on_the_results": {"doubts": ["It's magnetic in r²SCAN+rVV10 (35.5 μB over all atoms) but hardly or not at all in rev-vdW-DF2, so that may be r²SCAN's known excess of magnetism.", "In r²SCAN+rVV10 the program warned of: unconfirmed state.", "In RPBE the program warned of: unconfirmed state.", "In rev-vdW-DF2 the program warned of: unconfirmed state.", "Of the starting surface: It's magnetic in r²SCAN+rVV10 (36.8 μB over all atoms) but hardly or not at all in rev-vdW-DF2, so that may be r²SCAN's known excess of magnetism.", "Of the starting surface: In r²SCAN+rVV10 the program warned of: unconfirmed state.", "Of the starting surface: In RPBE the program warned of: unconfirmed state.", "Of the starting surface: In rev-vdW-DF2 the program warned of: unconfirmed state."]}, "run_times": ["r²SCAN+rVV10 relaxation of the starting surface in our DFT code, with other functionals' single points (64 atoms): 5,488 s on 16 vCPUs (AMD EPYC).", "r²SCAN+rVV10 relaxations of a gas in our DFT code, with other functionals' single points, 7 runs (1 to 5 atoms): 29 to 3,846 s each on 8 vCPUs (AMD EPYC, AMD EPYC 9755).", "relaxations with the treatment undone, on the learned potential PET-MAD-S (1.6): 33 s on 32 vCPUs (Intel Xeon 6975P-C).", "r²SCAN+rVV10 relaxations of the surfaces that products leave behind, in our DFT code, with other functionals' single points, 2 runs (63 to 67 atoms): 2,286 to 11,673 s each on 32 vCPUs (AMD EPYC, Intel Xeon Platinum 8488C).", "basin hopping on the learned potentials PET-MAD-XS and PET-MAD-S (1.6), 2 runs (72 atoms): 935 to 1,009 s each on 16 vCPUs (AMD EPYC, Intel Xeon).", "random changes to structures, with no calculation: 8 s on 4 vCPUs (AMD EPYC).", "relaxations with a learned potential, and not DFT, 4 runs (72 atoms): 1 to 15 s each on one shared H100.", "r²SCAN+rVV10 relaxations of a coverage's candidates in our DFT code, with other functionals' single points (72 atoms): 11,720 s on 32 vCPUs (Intel Xeon)."]}